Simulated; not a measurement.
{"formula": "Cs2Yb2SbP", "space_group": "P4mm", "property": "plasma frequency and Fermi velocity", "method": {"name": "r²SCAN+rVV10", "program": "The DFT code and BoltzTraP2 26.3.1", "known_error": "In our tests on 28 metals, its plasma frequencies missed the measured ones by 13% in the median and were mostly too high, most of all in the magnets Fe and FeSn, at 1.7 and 2.6 times the measured."}, "notes": ["BoltzTraP2 interpolated the bands from 250 irreducible k-points. The sums over the Fermi surface are at 300 K, without spin–orbit coupling. The plasma frequency is Drude's, unscreened. All electrons are taken to have one mean free path λ, which isn't calculated. Correlations that make electrons heavier are left out.", "r²SCAN+rVV10 puts ytterbium's filled 4f states too high, so the real crystal may be a semiconductor, with no Fermi surface.", "The remaining notes are on the crystal's structure and ground state.", "r²SCAN binds trivalent Yb too weakly, by about 0.6 eV for each Yb atom beyond its usual error, and divalent YbCl₂ by 0.4, in our tests against measurement."], "caution": "Some of these results are doubtful; see the notes after them.", "values": {"plasma_frequency_eV": 0.4, "rms_fermi_velocity_1e5_m_per_s": 1.48, "resistivity_times_mean_free_path_1e-16_ohm_m2": 820, "lowest_plasma_frequency_eV": 0.3, "highest_plasma_frequency_eV": 0.45, "resistivity_times_mean_free_path_along_best_axis_1e-16_ohm_m2": 678, "resistivity_times_mean_free_path_along_worst_axis_1e-16_ohm_m2": null}, "structure": {"cell": {"a": 5.13, "c": 8.502}, "sites": [["Cs", "1a", 0, 0, 0], ["Cs", "1b", 0.5, 0.5, 0.2549], ["Yb", "2c", 0.5, 0, 0.6504], ["Sb", "1a", 0, 0, 0.4441], ["P", "1b", 0.5, 0.5, 0.8]], "relaxed_in": "r²SCAN+rVV10", "starting_structure": "a calculated one from the Open Quantum Materials Database"}, "ground_state": {"method": "r²SCAN+rVV10", "program": "dft", "energy_above_hull_meV_per_atom": 93, "magnetic_order": "none"}, "notes_on_the_results": {"notes": ["The plasma frequency is 0.45 eV in the ab plane and 0.30 along c, with a root mean square of 0.40. On their own k-mesh, these sums have 0.11 states per eV and atom at the Fermi level.", "The resistivity times λ is 678 × 10⁻¹⁶ Ω m² in the ab plane and 1400 along c, with a harmonic mean of 820. A product of over 999 isn't given as a value, since it is only rough, and the k-mesh's noise can make it far too low.", "In this method it has few carriers, whose number rests on a slight overlap of the bands, so these figures are only rough.", "The remaining notes are on the crystal's structure and ground state.", "r²SCAN puts ytterbium's filled 4f states too high, which often closes a gap. In that functional the crystal's electrons nearly fill whole bands, so the real one may well be a semiconductor.", "Spin–orbit coupling takes the ground state's density of states at the Fermi level from 0.17 to 10.60 per eV per atom. So large a change may come from a sharp peak, and is then unreliable."]}, "run_times": {"this_property": ["r²SCAN+rVV10 single point with band energies (6 atoms, 192 k-points, bands at 50 k-points): 48 s on 4 vCPUs (Intel Xeon).", "r²SCAN+rVV10 single point with band energies, 4 runs (6 atoms, 192 k-points): from 16 s (bands at 105 k-points) to 32 s (bands at 320 k-points) on 16 vCPUs (Intel Xeon), summing to 87 s.", "BoltzTraP2, band interpolation and Boltzmann transport, 3 runs (6 atoms, 16 bands): from 4 s (50 irreducible k-points) to 5 s (250 irreducible k-points) on 4 vCPUs (AMD EPYC), summing to 13 s.", "Together these used 27 vCPU-minutes."]}}